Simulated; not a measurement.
{"property": "hyperfine couplings of a paramagnetic defect, as ESR and ENDOR would see them", "host": "Hf₀.₅Zr₀.₅O₂ in hafnia's polar orthorhombic form, with Hf and Zr in alternate (001) planes", "formula": "HfZrO4", "defect": "N on a site of O next to N on a site of O", "symbol": "N_O–N_O", "charge": 3, "spin_S": "1/2", "lies_on": "site 2 of O's 4 kinds (2 Hf and 1 Zr at a mean 2.11 Å in the crystal) and site 3 of O's 4 kinds (2 Hf and 2 Zr at a mean 2.19 Å in the crystal)", "method": "Every coupling is calculated by DFT, and not measured, in the plane-wave PAW program VASP 6.6.1 (a patched build), with the tensors as in Szász, Hornos, Marsman and Gali (Phys. Rev. B 88, 075202). Each is under its method's name: the screened hybrid HSE06; DD-PBE0, an unscreened hybrid with a share of 1/ε∞ = 0.205 of exact exchange (with ε∞ from r²SCAN in our DFT code); the meta-GGA r²SCAN; or the GGA PBEsol. With less exact exchange a trapped carrier tends to spread further. The cell has 144 sites, on r²SCAN's lattice from our DFT code, with the Γ point alone, a cutoff of 400 eV and the PAW files Hf_sv, N, O and Zr_sv_GW. The starting structure and the spin came from an earlier search over sites, shapes and spins, in r²SCAN and HSE06 in our DFT code. HSE06 relaxed it at that spin, aiming at forces under 0.05 eV/Å. Each method was then made self-consistent at that one structure and spin, from HSE06's orbitals. The contact term includes VASP's perturbative term for the core's polarisation at N and O, which VASP finds with a GGA's potential in every method. It leaves out the frozen core's polarisation at Hf and Zr. No quadrupole coupling is given for Hf, as the field gradient there depends too much on the PAW file or on spin–orbit coupling. The calculation is scalar-relativistic, with no spin–orbit coupling, and so has no g shift and no orbital term. It has no vibrations either. Nuclear spins, moments and abundances are from EasySpin's table, after Stone (IAEA INDC(NDS)-0658 and 0650).", "lab_check": "For nuclei other than transition-metal guests' own, the method passed its check against 73 measured couplings of 45 centres: HSE06's median error in a coupling's size was 7%, with 65 within 30%. DD-PBE0's was 7%, r²SCAN's 10% and PBEsol's 19%. HSE06's median error in 16 measured quadrupole couplings' sizes was 8%, and 58 of 71 centres had the point group of their source's model. Signs weren't checked, and many of the measured values were read from abstracts or from others' tables. Another 8 measured centres have no finished calculation.", "known_error": "In tests in HSE06 on a few centres, the largest coupling of the atom with the most spin changed by up to 7% in a cell twice as large (5 centres, in SiC, AlN, Si₃N₄ and HfO₂), by up to 3% with a higher cutoff and finer grids (9 centres), and by under 1% when relaxed further (10). In the first two of those tests, weaker couplings changed by up to 11% and 6%. All of those were at the Γ point. For five more centres in smaller cells of InGaZnO₄, In₂O₃ and ZnO, three of them at a mean-value point, the higher cutoff and finer grids changed none by over 4%. In narrower gaps the spin reaches further, and the errors are larger: for Se⁺ in Si, in PBEsol, 512 sites on a mesh changed the nearest Si's coupling by about 20%, and a weaker one by over a factor of two. Each PAW file was tested on a few small radicals or free ions, against all-electron X2C in PySCF in the same functional, with the coupling's operator by our own code. Each isotope below has VASP's error in a for the worst test with s-like spin, and for the worst with pure p or d spin, whose a comes from polarisation alone, where there was such a test. Those errors are percentages of the all-electron HSE06 value, and a positive one lies on the side away from zero. With p or d spin, much of r²SCAN's and PBEsol's difference from HSE06 in a is this error in the core's treatment, so b and the atoms' spins compare the functionals more fairly. The field gradients weren't tested in that way. Quadrupole couplings of B, Zn, Ga, Ge and In may be somewhat off. Searching 61 defects again, with three times the random moves, found a lower state at 7 of their 183 stable charges (4%).", "definitions": "Couplings are for H = S·A·I, with the state's whole spin S, and include the sign of the isotope's magnetic moment. The isotropic part a is the contact term. The axial part b is half of the dipolar principal value of largest size, so an axial tensor has a + 2b along its axis and a − b across it. At g = 2, 28.0 MHz splits a line by 1 mT. Vzz is the electric field gradient's principal value of largest size, and η is |Vxx − Vyy|/|Vzz|. In the methods other than HSE06, b and Vzz are from the principal values whose axes lie nearest to HSE06's. An atom's spin is the net spin, in electrons, of all the space that is nearer to it than to any other atom, so a vacancy's is shared among its neighbours. The parts by angular momentum are those within its PAW sphere, which misses much of a diffuse orbital and can take in some of a neighbour's. Places are in Å from the defect's middle. They and the axes are in the Cartesian frame of the primitive cell below. A small v is a vacancy.", "notes": ["A small a of Zr is rough, and wasn't used in finding the point group. The couplings were calculated with VASP's fine grid doubled. "], "structure_in_HSE06": {"in_words": "One N lies on a 3-fold site of O, with 1 N at 1.17 Å, 2 Hf at 2.26 to 2.70 Å, 1 Zr at 2.42 Å and 6 O at 2.61 to 2.89 Å. One N lies between the sites, with 1 N at 1.17 Å, 1 Hf at 2.21 Å, 1 Zr at 2.26 Å and 4 O at 2.49 to 2.65 Å. A 4-fold site of O is empty, 2.55 Å from the N and 1.46 Å from the N. Those two atoms are 1.17 Å apart. Of the host's other atoms, these have drawn together: Hf–O from 3.28 to 2.19 Å.", "atoms_as_element_x_y_z_spin": ["N 0.44 -1.12 0.26 0.47", "N -0.18 -0.16 0.00 0.31", "Hf -1.85 -0.32 1.45 0.03", "Hf 1.43 -2.98 1.07 0.01", "Zr 1.16 -0.09 -1.81 0.06", "Zr -1.75 2.38 -1.56 0.00", "O -0.17 1.20 2.08 0.00", "Hf 1.38 2.34 1.12 0.00", "O -0.06 1.34 -2.68 0.01", "O 2.16 0.99 -0.32 0.00", "O 0.32 3.75 0.14 0.00", "O -0.70 -1.13 -2.32 0.01", "O 2.98 -1.75 0.23 0.02", "O -2.86 0.91 -0.17 0.00", "O -2.23 -1.83 0.20 0.01", "O -0.20 -3.72 -0.24 0.00", "O -2.25 3.28 0.26 0.00", "O -0.74 -1.17 2.90 0.01", "O 1.86 -1.77 2.75 0.00"]}, "spin_on_all_atoms_by_element": {"HSE06": {"Hf": 0.04, "N": 0.78, "O": 0.12, "Zr": 0.06}, "DD-PBE0": {"Hf": 0.04, "N": 0.77, "O": 0.12, "Zr": 0.07}, "r²SCAN": {"Hf": 0.05, "N": 0.75, "O": 0.13, "Zr": 0.07}, "PBEsol": {"Hf": 0.05, "N": 0.7, "O": 0.16, "Zr": 0.08}}, "isotopes": {"¹⁴N": {"I": "1", "γ/2π_MHz/T": 3.078, "Q_barn": 0.02044, "natural_abundance_percent": 99.632, "tests_on_radicals": {"with s-like spin": {"all_electron_a_in_HSE06_MHz": 127, "VASP's_error_percent": {"HSE06": 2, "r²SCAN": 13, "PBEsol": 5}}, "with pure p spin": {"all_electron_a_in_HSE06_MHz": 26.2, "VASP's_error_percent": {"HSE06": 6, "r²SCAN": 67, "PBEsol": 22}}, "VASP's_error_in_b_in_HSE06_percent": 3}}, "¹⁷⁷Hf": {"I": "7/2", "γ/2π_MHz/T": 1.728, "Q_barn": 3.37, "natural_abundance_percent": 18.6, "tests_on_radicals": {"with pure d spin": "none", "with s-like spin": {"all_electron_a_in_HSE06_MHz": 511, "VASP's_error_percent": {"HSE06": 10, "r²SCAN": 10, "PBEsol": 12}}, "VASP's_error_in_b_in_HSE06_percent": -7}}, "⁹¹Zr": {"I": "5/2", "γ/2π_MHz/T": -3.975, "Q_barn": -0.176, "natural_abundance_percent": 11.22, "tests_on_radicals": {"with pure d spin": {"all_electron_a_in_HSE06_MHz": 241, "VASP's_error_percent": {"HSE06": 16, "r²SCAN": 58}}, "with s-like spin": {"all_electron_a_in_HSE06_MHz": -255, "VASP's_error_percent": {"HSE06": -12, "r²SCAN": -9, "PBEsol": -10}}, "VASP's_error_in_b_in_HSE06_percent": 0}}, "¹⁷O": {"I": "5/2", "γ/2π_MHz/T": -5.774, "Q_barn": -0.0256, "natural_abundance_percent": 0.038, "tests_on_radicals": {"with s-like spin": {"all_electron_a_in_HSE06_MHz": -275, "VASP's_error_percent": {"HSE06": 3, "r²SCAN": 15, "PBEsol": 6}}, "with pure p spin": {"all_electron_a_in_HSE06_MHz": -58.8, "VASP's_error_percent": {"HSE06": 5, "r²SCAN": 69, "PBEsol": 19}}, "VASP's_error_in_b_in_HSE06_percent": 2}}}, "about_the_shells": "No symmetry was imposed on the runs. The approximate point group has those of the crystal's operations that keep the nearby atoms within 0.07 Å (0.2 Å in a flexible network, if its bonds match), and the main spins and their couplings within 15%, in HSE06 or on a mesh if one was run. Spins and tensors are averaged over it, since the supercell and its k-point often have less symmetry than the defect. Where they split like nuclei by more than that, the group found is too low. A shell is the nuclei of one element that lie about as far from the defect's middle and whose principal values match within about 5% of the largest, by symmetry or by chance. Its values are their mean, and its place, neighbours and axis are those of one of them. Only the defect's own atoms, those with the most spin and the most strongly coupled are given, and none that lies nearly as close to the defect's image in the next cell. The values are for one frozen structure, whose spin can be gathered on fewer atoms than ESR finds. A real centre that hops or tunnels between like distortions shows their average, and one on another of the host's sites may differ.", "approximate_point_group": "C1", "shells": [{"nucleus": "¹⁴N", "count": 1, "role": "the defect's own and the one with the most spin in HSE06", "place_Å": "0.44 -1.12 0.26", "neighbours": "1 N at 1.17 Å, 2 Hf at 2.26 to 2.70 Å and 1 Zr at 2.42 Å", "spin_on_each_atom": {"HSE06": 0.465, "DD-PBE0": 0.457, "r²SCAN": 0.449, "PBEsol": 0.407}, "spin_in_its_sphere_in_HSE06": {"s": 0.009, "p": 0.3}, "isotropic_a_MHz": {"HSE06": 9.32, "DD-PBE0": 7.91, "r²SCAN": 19.0, "PBEsol": 3.33}, "core's_part_of_a_in_HSE06_MHz": -25.2, "axial_b_MHz": {"HSE06": 25.1, "DD-PBE0": 24.7, "r²SCAN": 24.5, "PBEsol": 21.4}, "principal_values_in_HSE06_MHz": [59.5, -16.6, -15.0], "axis_of_b_in_HSE06": "-0.64 -0.20 0.74", "quadrupole_coupling_eQVzz/h_MHz": {"HSE06": 3.67, "DD-PBE0": 3.61, "r²SCAN": 3.46, "PBEsol": 3.22}, "η_in_HSE06": 0.38}, {"nucleus": "¹⁴N", "count": 1, "role": "the defect's own", "place_Å": "-0.18 -0.16 0.00", "from_the_nearest_atom_with_the_most_spin_Å": 1.17, "neighbours": "1 N at 1.17 Å, 1 Hf at 2.21 Å and 1 Zr at 2.26 Å", "spin_on_each_atom": {"HSE06": 0.312, "DD-PBE0": 0.311, "r²SCAN": 0.303, "PBEsol": 0.297}, "spin_in_its_sphere_in_HSE06": {"s": 0.003, "p": 0.189}, "isotropic_a_MHz": {"HSE06": -0.26, "DD-PBE0": -0.81, "PBEsol": -1.75}, "core's_part_of_a_in_HSE06_MHz": -16.4, "axial_b_MHz": {"HSE06": 18.7, "DD-PBE0": 18.5, "r²SCAN": 18.3, "PBEsol": 16.5}, "principal_values_in_HSE06_MHz": [37.1, -20.4, -17.5], "axis_of_b_in_HSE06": "-0.60 -0.10 0.80", "quadrupole_coupling_eQVzz/h_MHz": {"HSE06": 4.66, "DD-PBE0": 4.58, "r²SCAN": 4.47, "PBEsol": 4.06}, "η_in_HSE06": 0.01}, {"nucleus": "¹⁷⁷Hf", "count": 1, "place_Å": "-1.85 -0.32 1.45", "from_the_nearest_atom_with_the_most_spin_Å": 2.7, "neighbours": "6 O at 1.96 to 2.35 Å and 2 N at 2.21 to 2.70 Å", "spin_on_each_atom": {"HSE06": 0.031, "DD-PBE0": 0.031, "r²SCAN": 0.032, "PBEsol": 0.034}, "spin_in_its_sphere_in_HSE06": {"s": 0.002, "p": 0.004, "d": 0.025}, "isotropic_a_MHz": {"HSE06": 67.3, "DD-PBE0": 67.5, "r²SCAN": 66.5, "PBEsol": 67.2}, "axial_b_MHz": {"HSE06": 6.69, "DD-PBE0": 6.76, "r²SCAN": 6.34, "PBEsol": 6.85}, "principal_values_in_HSE06_MHz": [80.6, 60.9, 60.2], "axis_of_b_in_HSE06": "-0.69 -0.17 0.70"}, {"nucleus": "⁹¹Zr", "count": 1, "place_Å": "1.16 -0.09 -1.81", "from_the_nearest_atom_with_the_most_spin_Å": 2.42, "neighbours": "5 O at 1.97 to 2.20 Å and 2 N at 2.26 to 2.42 Å", "spin_on_each_atom": {"HSE06": 0.058, "DD-PBE0": 0.06, "r²SCAN": 0.062, "PBEsol": 0.071}, "spin_in_its_sphere_in_HSE06": {"s": 0.003, "p": 0.003, "d": 0.035, "f": 0.002}, "isotropic_a_MHz": {"HSE06": 18.7, "DD-PBE0": 18.4, "r²SCAN": 15.8, "PBEsol": 15.2}, "axial_b_MHz": {"HSE06": -7.75, "DD-PBE0": -7.77, "r²SCAN": -7.51, "PBEsol": -8.0}, "principal_values_in_HSE06_MHz": [27.0, 25.9, 3.2], "axis_of_b_in_HSE06": "-0.68 0.72 0.12", "quadrupole_coupling_eQVzz/h_MHz": {"HSE06": -58.0, "DD-PBE0": -57.8, "r²SCAN": -56.6, "PBEsol": -56.5}, "η_in_HSE06": 0.56}, {"nucleus": "¹⁷O", "count": 1, "place_Å": "2.98 -1.75 0.23", "from_the_nearest_atom_with_the_most_spin_Å": 2.61, "neighbours": "2 Hf at 2.04 to 2.15 Å and 1 Zr at 2.18 Å", "spin_on_each_atom": {"HSE06": 0.023, "DD-PBE0": 0.024, "r²SCAN": 0.026, "PBEsol": 0.029}, "spin_in_its_sphere_in_HSE06": {"s": 0.001, "p": 0.019}, "isotropic_a_MHz": {"HSE06": -9.94, "DD-PBE0": -9.77, "r²SCAN": -11.5, "PBEsol": -9.3}, "core's_part_of_a_in_HSE06_MHz": 3.01, "axial_b_MHz": {"HSE06": -3.91, "DD-PBE0": -3.98, "r²SCAN": -4.43, "PBEsol": -4.47}, "principal_values_in_HSE06_MHz": [-17.7, -6.12, -5.94], "axis_of_b_in_HSE06": "0.92 -0.29 0.27", "quadrupole_coupling_eQVzz/h_MHz": {"HSE06": 1.02, "DD-PBE0": 0.96, "r²SCAN": 0.81, "PBEsol": 0.69}, "η_in_HSE06": 0.74}, {"nucleus": "¹⁷O", "count": 1, "place_Å": "-0.74 -1.17 2.90", "from_the_nearest_atom_with_the_most_spin_Å": 2.89, "neighbours": "1 Hf at 2.01 Å and 2 Zr at 2.05 to 2.13 Å", "spin_on_each_atom": {"HSE06": 0.014, "DD-PBE0": 0.014, "r²SCAN": 0.016, "PBEsol": 0.017}, "spin_in_its_sphere_in_HSE06": {"s": 0.001, "p": 0.011}, "isotropic_a_MHz": {"HSE06": -6.35, "DD-PBE0": -6.3, "r²SCAN": -7.4, "PBEsol": -6.25}, "core's_part_of_a_in_HSE06_MHz": 1.77, "axial_b_MHz": {"HSE06": -2.46, "DD-PBE0": -2.49, "r²SCAN": -2.7, "PBEsol": -2.67}, "principal_values_in_HSE06_MHz": [-11.3, -3.97, -3.82], "axis_of_b_in_HSE06": "-0.33 0.14 0.93", "quadrupole_coupling_eQVzz/h_MHz": {"HSE06": 1.01, "DD-PBE0": 0.99, "r²SCAN": 0.95, "PBEsol": 0.95}, "η_in_HSE06": 0.91}, {"nucleus": "¹⁷O", "count": 1, "place_Å": "1.91 -1.83 -2.34", "from_the_nearest_atom_with_the_most_spin_Å": 3.07, "neighbours": "2 Zr at 1.97 to 2.15 Å and 1 Hf at 2.09 Å", "spin_on_each_atom": {"HSE06": 0.025, "DD-PBE0": 0.026, "r²SCAN": 0.028, "PBEsol": 0.033}, "spin_in_its_sphere_in_HSE06": {"p": 0.019}, "isotropic_a_MHz": {"HSE06": -2.02, "DD-PBE0": -1.81, "r²SCAN": -3.76, "PBEsol": -0.83}, "core's_part_of_a_in_HSE06_MHz": 3.27, "axial_b_MHz": {"HSE06": -3.92, "DD-PBE0": -4.04, "r²SCAN": -4.36, "PBEsol": -4.75}, "principal_values_in_HSE06_MHz": [-9.87, 2.18, 1.63], "axis_of_b_in_HSE06": "0.41 0.65 -0.64", "quadrupole_coupling_eQVzz/h_MHz": {"HSE06": 1.1, "DD-PBE0": 1.05, "r²SCAN": 0.96, "PBEsol": 0.84}, "η_in_HSE06": 0.96}, {"nucleus": "¹⁷O", "count": 1, "place_Å": "-3.25 -1.56 2.59", "from_the_nearest_atom_with_the_most_spin_Å": 4.39, "neighbours": "2 Zr at 2.14 to 2.31 Å and 2 Hf at 2.19 Å", "spin_on_each_atom": {"HSE06": 0.007, "DD-PBE0": 0.007, "r²SCAN": 0.008, "PBEsol": 0.009}, "spin_in_its_sphere_in_HSE06": {"p": 0.005}, "isotropic_a_MHz": {"HSE06": -2.86, "DD-PBE0": -2.85, "r²SCAN": -3.44, "PBEsol": -3.07}, "core's_part_of_a_in_HSE06_MHz": 0.9, "axial_b_MHz": {"HSE06": -1.2, "DD-PBE0": -1.23, "r²SCAN": -1.34, "PBEsol": -1.43}, "principal_values_in_HSE06_MHz": [-5.25, -1.7, -1.63], "axis_of_b_in_HSE06": "0.62 0.60 -0.51", "quadrupole_coupling_eQVzz/h_MHz": {"HSE06": -0.67, "DD-PBE0": -0.68, "r²SCAN": -0.75, "PBEsol": -0.69}, "η_in_HSE06": 0.28}], "agreement_between_methods": {"about": "Each is against HSE06. The overlap is 1 − Σ|s − s′|/Σ(|s| + |s′|) over all atoms, and is 1 where their spins are the same. The counts and the mean are over the shells above that have a principal value of 5 MHz or more in HSE06, and the mean is of the changes' sizes, in the principal value whose axis lies nearest to that of HSE06's largest. DD-PBE0 has nearly HSE06's share of exact exchange in this host, so their agreement is little test.", "DD-PBE0": {"overlap_of_the_atoms'_spins": 0.99, "shells_with_the_same_sign_of_a": "8 of 8", "same_strongest_shell": true, "mean_change_in_the_largest_principal_value_percent": 1}, "r²SCAN": {"overlap_of_the_atoms'_spins": 0.97, "shells_with_the_same_sign_of_a": "7 of 8", "same_strongest_shell": true, "mean_change_in_the_largest_principal_value_percent": 14}, "PBEsol": {"overlap_of_the_atoms'_spins": 0.93, "shells_with_the_same_sign_of_a": "8 of 8", "same_strongest_shell": true, "mean_change_in_the_largest_principal_value_percent": 9}}, "host_crystal": {"space_group": "Pc", "primitive_cell_Å": ["0.0000 5.0511 0.0000", "-0.0077 0.0000 5.0781", "5.2654 0.0000 -0.0080"], "supercell_matrix": [[-2, 1, -1], [1, -2, -1], [-1, -2, 1]], "nearest_image_Å": 12.5}, "run_times": ["a rough start in PBEsol or PBEsol+U, an HSE06 relaxation, and the couplings in HSE06 and then in the three other methods, in VASP (144 atoms): 16,738 s on 16 vCPUs (AMD EPYC)."]}